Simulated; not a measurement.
{"formula": "KLiInAs2", "space_group": "C2/m", "property": "refractive index and optical absorption", "method": {"name": "r²SCAN+rVV10 by independent particles, moved to HSE06's gap, without excitons, local fields, phonons or spin–orbit coupling", "program": "dft", "known_error": "In our tests on 54 crystals with direct gaps over 1.2 eV, it missed the refractive index measured below the gap by 3% on average, while Abbe numbers were about a quarter too high, and absorption near the edge was often only half the measured."}, "notes": ["Local fields, which are strong in a molecule or a molecular ion, would lower the index most along its bonds, and can halve the birefringence.", "Coordinates of k are in the reciprocal axes of the conventional cell."], "caution": "Some of these results are doubtful; see the notes after them.", "values": {"refractive_index_at_long_wavelengths": 3.3, "electronic_permittivity": 10.9, "refractive_index_at_589_nm": 3.39, "refractive_index_at_589_nm_by_polarisation": {"along b": 2.89, "at 44° from a": 3.15, "at 22° from c": 4.02}, "birefringence_at_long_wavelengths": 0.585, "birefringence_at_589_nm": 1.128, "abbe_number": null, "onset_of_direct_absorption_at_1_per_μm_eV": 0.68, "onset_above_band_gap_eV": 0.08, "onset_of_direct_absorption_at_10_per_μm_eV": 1.62, "direct_absorption_at_589_nm_per_μm": 14, "efficiency_of_an_ideal_solar_cell_0.5_μm_thick_by_direct_absorption_percent": 18.5}, "structure": {"cell": {"a": 13.698, "b": 4.539, "c": 8.642, "beta": 112.3}, "sites": [["K", "4i", 0.2062, 0, 0.1521], ["Li", "4i", 0.3495, 0, 0.5666], ["In", "4i", 0.0127, 0, 0.7025], ["As", "4i", 0.1598, 0, 0.5778], ["As", "4i", 0.4553, 0, 0.1021]], "relaxed_in": "r²SCAN+rVV10", "starting_structure": "a calculated one from the Alexandria database"}, "ground_state": {"method": "r²SCAN+rVV10", "program": "dft", "energy_above_hull_meV_per_atom": 39, "magnetic_order": "none"}, "notes_on_the_results": {"notes": ["Every transition is moved up by 0.30 eV, which makes the least direct gap 0.67 eV, as in HSE06. The band gap in HSE06 is 0.60 eV, and without phonons nothing is absorbed between the two.", "The transition across r²SCAN+rVV10's least direct gap, at a point near k = (0.37, 0, −0.35), is allowed: its Kane energy 2|p|²/m is 1.92 eV, as a mean over polarisations.", "Some polarisation reaches 1 per μm at 0.67 eV, and at 1.12 eV all of them do, a spread of 0.45 eV. The first polarisation lies along b and the last at 17° from a, 90° apart.", "Up to 8 eV, the mean ε₂, smoothed by 0.1 eV, has peaks of 11 at 3.1 eV, 10 at 3.8 eV and 12 at 5.0 eV.", "Light of 589 nm lies above the direct gap, so the index there is the real part of a complex one, which we haven't tested and which can change fast with the wavelength. The mean index rises by 0.1849 from 656 to 486 nm, for an Abbe number of 12.9, which doesn't count, since the crystal absorbs at or near those wavelengths.", "Sunlight (AM1.5G) offers 62.1 mA/cm² above the band gap of 0.60 eV, of which a film 500 nm thick on a mirror, with no reflection at its front, absorbs 60.3 by direct transitions. With only the radiative loss of a perfect absorber with that gap, a film's efficiency would be 18.5%.", "The onsets share the error of HSE06's gap. In our tests on 27 semiconductors to which it gave under 1 eV, HSE06 missed the measured gap by 0.2 eV on average.", "The remaining notes are on the crystal's structure and ground state.", "In r²SCAN+rVV10, a gap as narrow as this crystal's is often half the real one, or less."]}, "run_times": {"this_property": ["HSE06 single point with band energies (10 atoms, 72 k-points, bands at 4 k-points): 15 s on 16 vCPUs (AMD EPYC).", "r²SCAN+rVV10 single point with independent-particle optics (10 atoms, 120 k-points, 60-point k-mesh for the optics, 101 bands, k·p interpolation between the k-points): 93 s on 4 vCPUs (Intel Xeon).", "r²SCAN+rVV10 single point with independent-particle optics (10 atoms, 120 k-points, 1 k-point for the optics, 14 empty bands): 43 s on 4 vCPUs (Intel Xeon).", "Together these used 13 vCPU-minutes."]}}